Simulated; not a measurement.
{"formula": "MgV6O5F19", "space_group": "P1", "property": "band gap and magnetic moments under pressure", "method": {"name": "r²SCAN+U+rVV10 (U = 1 eV on V), from cells of slightly less and more volume with the shape and atoms relaxed, at 0 K", "program": "dft", "known_error": "In our tests of r²SCAN on nine mostly stiff crystals without moments, the gap's dE/d ln V was on average 1.0 eV from the measured one and its dE/dP 7 meV per GPa, though a soft crystal's error per GPa can be many times that, and those tests say nothing of a magnet's slopes."}, "notes": ["But for a few atoms, the crystal's cell is nearly 3 copies of a smaller one. The smaller cell's bands and phonon branches are folded into this one's zone, so a gap may be direct, or a state or mode lie at Γ, only by that folding.", "Its molecules, chains or layers are only weakly bound to one another, so the modulus, and any slope per GPa, is rough.", "The remaining notes are on the crystal's structure and ground state.", "In our tests on five chlorides and bromides, the gap in r²SCAN with a U was up to 1.5 eV too narrow. We have tested no fluoride, whose gap may be several eV too narrow.", "r²SCAN+U+rVV10 can choose the wrong magnetic order, or give one to a crystal that really has none.", "A U can give moments to a compound with one d electron that really has none, as it does the metal SrVO₃, and VO₂, whose ions really pair."], "caution": "Some of these results are doubtful; see the notes after them.", "structure": {"cell": {"a": 5.165, "b": 5.258, "c": 14.379, "alpha": 79.8, "beta": 89.64, "gamma": 88.92}, "sites": [["Mg", "1a", 0.001, 0.013, -0.004], ["V", "1a", 0.2536, 0.3902, 0.8291], ["V", "1a", 0.261, 0.9293, 0.5166], ["V", "1a", 0.2776, 0.6209, 0.2001], ["V", "1a", 0.6918, 0.8704, 0.8254], ["V", "1a", 0.728, 0.4254, 0.5172], ["V", "1a", 0.7475, 0.1524, 0.2039], ["O", "1a", 0.4389, 0.6929, 0.4946], ["O", "1a", 0.4557, 0.0879, 0.8103], ["O", "1a", 0.4614, 0.3719, 0.177], ["O", "1a", 0.5455, 0.5877, 0.8211], ["O", "1a", 0.5565, 0.1901, 0.497], ["F", "1a", 0.0373, 0.2756, 0.547], ["F", "1a", 0.0564, 0.9441, 0.2109], ["F", "1a", 0.0551, 0.6656, 0.8632], ["F", "1a", 0.1439, 0.445, 0.7159], ["F", "1a", 0.1723, 0.087, 0.4047], ["F", "1a", 0.1714, 0.7336, 0.0697], ["F", "1a", 0.2899, 0.2558, 0.9574], ["F", "1a", 0.3168, 0.6057, 0.3223], ["F", "1a", 0.3361, 0.932, 0.6345], ["F", "1a", 0.5601, 0.8683, 0.1742], ["F", "1a", 0.6563, 0.4422, 0.6347], ["F", "1a", 0.6875, 0.0635, 0.3218], ["F", "1a", 0.7019, 0.8286, 0.9569], ["F", "1a", 0.8299, 0.221, 0.0738], ["F", "1a", 0.8276, 0.5696, 0.4054], ["F", "1a", 0.848, 0.9345, 0.7177], ["F", "1a", 0.944, 0.1606, 0.8597], ["F", "1a", 0.9513, 0.4373, 0.2204], ["F", "1a", 0.9566, 0.7817, 0.543]], "relaxed_in": "r²SCAN+U+rVV10 (U = 1 eV on V)", "starting_structure": "a calculated one from the Materials Project"}, "values": {"gap_slope_with_pressure_meV_per_GPa": null, "gap_slope_with_log_volume_eV": null, "least_direct_gap_slope_with_log_volume_eV": null, "log_moment_slope_with_log_volume": 0.09, "hydrostatic_bulk_modulus_GPa": 30.0}, "ground_state": {"method": "r²SCAN+U+rVV10", "program": "dft", "energy_above_hull_meV_per_atom": 49, "band_gap_eV": 0.62, "magnetic_order": "antiferromagnetic"}, "notes_on_the_results": {"notes": ["With 2% less and more volume (steps of 0.02 in ln V), and the shape and atoms relaxed, in the same magnetic order, the pressure changes by +0.65 and −0.55 GPa, which is a bulk modulus of 30.0 GPa. Each 1% of volume changes a by 0.30%, b by 0.19% and c by 0.50%, and the angles too.", "The r²SCAN+U+rVV10 gap changes by −19 meV when squeezed and by −8 meV when stretched. Those make no single slope. The squeezed side alone gives a dE/d ln V of 0.96 eV and the stretched side −0.41, and neither counts as a result.", "The least direct gap changes by −17 meV when squeezed and by −8 meV when stretched. Those make no single slope. The squeezed side alone gives a dE/d ln V of 0.84 eV and the stretched side −0.42, and neither counts as a result.", "The integral of the spin density's size, which is 0.12 μB per atom, changes by −0.19% when squeezed and by +0.17% when stretched, so d ln m/d ln V is 0.09.", "The remaining notes are on the crystal's structure and ground state.", "Another structure of this formula, one from the Materials Project in space group P1 too but with its atoms arranged differently, lies 10 meV per atom below the crystal."]}, "run_times": {"this_property": ["r²SCAN+U+rVV10 relaxation in a fixed cell, 11 runs (62 atoms, 56 k-points, spin-polarised): from 6.0 min (5 steps) to 34 min (8 steps) on 16 vCPUs, summing to 2.8 h.", "r²SCAN+U+rVV10 single point with band energies, 3 runs (62 atoms, 56 k-points, bands at 60 k-points, spin-polarised): 2.7 to 7.4 min each on 16 vCPUs, summing to 15 min.", "Together these used 49 vCPU-hours."]}}